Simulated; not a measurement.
{"formula": "FeTiTaO6", "space_group": "P4_2nm", "property": "lattice thermal conductivity", "of": {"temperature_K": 300}, "method": {"name": "the phonons' Boltzmann equation with three-phonon, four-phonon and isotope scattering but none by spins, and wave-like tunnelling between branches, on forces from r²SCAN+U", "program": "The DFT code, phono3py 4.13 and FourPhonon 1.3, with our own scripts for the force constants", "known_error": "Our test against measurement left out runs that failed such a check."}, "notes": ["The crystal is taken as perfectly ordered, and any mixing of its elements on one kind of site, as in a solid solution, would usually lower the conductivity, and greatly if their masses differ widely.", "Wavevectors q are in the reciprocal axes of the conventional cell.", "The values leave out spin–orbit coupling.", "The remaining notes are on the crystal's structure and ground state.", "In our tests on oxides, the gap in r²SCAN with a U missed measured ones by 0.5 eV on average, and was about as often too wide as too narrow.", "r²SCAN+U can choose the wrong magnetic order, or give one to a crystal that really has none."], "caution": "Some of these results are doubtful; see the notes after them.", "values": {"conductivity_W_per_m_K": null}, "structure": {"cell": {"a": 4.654, "c": 9.057}, "sites": [["Fe", "2a", 0, 0, 0], ["Ti", "2a", 0, 0, 0.3319], ["Ta", "2a", 0, 0, 0.6661], ["O", "4c", 0.1928, 0.1928, 0.4977], ["O", "4c", 0.1971, 0.1971, 0.1698], ["O", "4c", 0.2004, 0.2004, 0.8282]], "relaxed_in": "r²SCAN+U (U = 2.5 eV on Fe and 1.4 eV on Ti)", "starting_structure": "a calculated one from the Materials Project"}, "ground_state": {"method": "r²SCAN+U", "program": "dft", "energy_above_hull_meV_per_atom": 14, "magnetic_order": "antiferromagnetic"}, "notes_on_the_results": {"notes": ["The conductivity isn't settled, since the mesh of phonons is too coarse for it.", "The solution itself came to 4.94 W/(m K), as a mean over directions. That and the figures below may be far off, and count as no values. The force constants were fitted to the forces in 40 randomly displaced supercells, with Born charges found by perturbation theory with PBEsol+U, on the crystal as relaxed in that, with a U of 3.5 eV on Fe.", "By direction, the solution came to 4.73 W/(m K) in the plane of a and b, and 5.37 along c.", "The forces are those of the antiferromagnetic state that was calculated, at 0 K. Its spins then have less symmetry than the crystal, so the fit averages the force constants over their domains, and misses the harmonic forces by 1.2%. Heat that the spins carry is left out, and so is their scattering of phonons. That scattering would lower the lattice's part, above all where the spins are disordered. In our test at 300 K, MnF₂, MnO and MnTe, and NiO and Fe₂O₃ with a U, came out at 0.7 to 1.4 times their measured conductivities, but Cr₂O₃ at 3.4 times.", "The heat capacity is 2.87 MJ/(m³ K). In displacements as large as classical thermal motion's, the cubic forces are 14% of the harmonic ones. The strongest bonds set that figure, which says little of a loosely held atom. Over all the modes, most of which carry little heat, the phonons' widths are on average 4.0% of their frequencies. Four-phonon collisions make 16% of the scattering of those that carry the heat.", "Half of the heat is carried by phonons below 81 cm⁻¹, and nine tenths below 249, in a spectrum that reaches 838. Half is carried by free paths of over 18 nm, in modes that hold 0.55% of the heat capacity. Half is carried by phonons that are faster than 3.5 km/s, and half by those that live longer than 4.4 ps. These medians follow whichever modes still carry the heat, so more scattering can raise them.", "By frequency, in steps of 50 cm⁻¹ from zero, the shares of the heat are 27, 36, 16, 5, 5, 4 and 2%, with 4% above 350. By branch, counted from the lowest at each wavevector, the first 6 carry 22, 11, 11, 7, 22 and 3%, and the other 48 together 23%.", "These are the 8 modes with the largest shares of the heat on this mesh of 405 wavevectors, each with its number of equivalent wavevectors, its frequency, speed and lifetime, and their joint share: branch 1 at q = (1/9, 0, 0), ×4, 32 cm⁻¹, 3.8 km/s, 51 ps, 7.0%; branch 5 at q = (1/9, 0, 1/5), ×8, 81 cm⁻¹, 7.2 km/s, 8.6 ps, 6.9%; branch 5 at q = (0, 0, 1/5), ×2, 62 cm⁻¹, 8.2 km/s, 21 ps, 5.9%; branch 1 at q = (1/9, 0, 1/5), ×8, 42 cm⁻¹, 3.5 km/s, 25 ps, 4.9%; branch 1 at q = (1/9, 1/9, 0), ×4, 31 cm⁻¹, 2.5 km/s, 64 ps, 3.3%; branch 2 at q = (0, 0, 1/5), ×2, 29 cm⁻¹, 3.6 km/s, 53 ps, 3.0%; branch 1 at q = (0, 0, 1/5), ×2, 29 cm⁻¹, 3.6 km/s, 53 ps, 3.0%; branch 2 at q = (1/9, 0, 0), ×4, 44 cm⁻¹, 5.2 km/s, 8.8 ps, 2.2%. The modes nearest Γ also stand for the longer waves that the mesh misses, so their shares, and those of the lowest frequencies, depend on the mesh. The four-phonon rates are sampled at random, so the lifetime and share of a mode that is scattered mostly that way can be far off.", "It would be 18% higher without four-phonon scattering, the same with one isotope of each element, and the same by relaxation times, which treat every collision as resisting the flow. Tunnelling between modes gives 16% of it, or 0.77 W/(m K), which is left out of the shares of the heat above. Our own correction for the longest sound waves, which phono3py's mesh samples poorly, gives 14% of the conductivity. In grains of 100 nm, whose walls scatter every phonon, it is 3.72 W/(m K), or 75% as much. That includes 0.77 W/(m K) of tunnelling, which was calculated again with the walls' scattering added to the modes' widths. Of the heat in those grains, tunnelling aside, half is carried below 96 cm⁻¹ and nine tenths below 278, and the lowest three branches carry 36%. Tunnelling isn't calculated again for the mean values without four-phonon scattering and with one isotope of each element, but is held at 0.77 W/(m K).", "By the fitted force constants, the lowest optical mode at Γ is 52 cm⁻¹, moving the atoms mostly perpendicular to c, with 77% of its kinetic energy on Ta and 20% on Ti; and the lowest mode of the waves that double the cell, at M, is 51 cm⁻¹, moving the atoms mostly perpendicular to c, with 78% of its kinetic energy on Ta and 19% on Ti. A mode can be low because its atoms are heavy, so these shares needn't show which atom is held most loosely.", "At 300 K its phonons are strongly damped. Heat then also shifts their frequencies, which is left out, and can change the value by a third or more.", "A separate calculation of its harmonic spectrum, by frozen waves, found no imaginary mode at its own wavevectors."]}, "run_times": {"this_property": ["Drawing of randomly displaced supercells: 3 s on 4 vCPUs (Intel Xeon).", "r²SCAN+U single point, 22 runs (spin-polarised): from 24 s (108 atoms, 4 k-points) to 1.7 min (144 atoms, 3 k-points) on 16 vCPUs, summing to 20 min.", "r²SCAN+U single point, 19 runs (spin-polarised): from 45 s (108 atoms, 3 k-points) to 5.0 min (144 atoms, 4 k-points) on 4 vCPUs, summing to 41 min.", "r²SCAN+U single point, 3 runs (spin-polarised): from 3 s (108 atoms, 4 k-points) to 5 s (180 atoms, 4 k-points) on one H100 GPU, summing to 12 s.", "PBEsol+U single point, 2 runs (36 atoms, spin-polarised): 58 s (24 k-points) and 2.8 min (96 k-points) on 4 vCPUs (Intel Xeon).", "PBEsol+U relaxation (36 atoms, 24 k-points, spin-polarised, 5 steps): 62 s on 4 vCPUs (Intel Xeon Platinum 8375C).", "PBEsol+U single point with band energies, 3 runs (36 atoms, 96 k-points, spin-polarised): from 68 s (bands at 15 k-points) to 5.9 min (bands at 66 k-points) on 4 vCPUs, summing to 8.5 min.", "PBEsol+U DFPT permittivity and Born charges with their ground state (36 atoms, 54 k-points, 128-point k-mesh for the field's response in a reduced basis, spin-polarised): 4.0 min on one H100 GPU.", "phono3py and FourPhonon, phonon Boltzmann transport with three-phonon scattering and randomly sampled four-phonon processes, after a fit of force constants to given forces (18 atoms, 405 three-phonon q-points): 2.9 min on 16 vCPUs (AMD EPYC).", "Together these used 9.8 vCPU-hours and 4.2 min of an H100."]}}